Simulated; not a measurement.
{"formula": "Ti4PdAu", "space_group": "P4/mmm", "property": "Mössbauer parameters", "of": {"nucleus": "197Au"}, "method": {"name": "r²SCAN", "program": "dft", "known_error": "Those of linear gold(I) were 11 to 38% too small, and those of square-planar gold(III) up to 1.9 mm/s off, most of all where the measured one is near zero."}, "notes": ["Spin–orbit coupling is left out, which can move the gradients at and beside Au. In our tests it moved some heavy elements' by next to nothing, and Bi's in Bi₂Se₃ by over half.", "The line was fitted to shifts from −1.47 to +2.45 mm/s, so one outside that range may be further off."], "structure": {"cell": {"a": 3.071, "c": 10.48}, "sites": [["Ti", "2g", 0, 0, 0.3263], ["Ti", "2h", 0.5, 0.5, 0.1581], ["Pd", "1a", 0, 0, 0], ["Au", "1d", 0.5, 0.5, 0.5]], "relaxed_in": "r²SCAN", "starting_structure": "a calculated one from the Open Quantum Materials Database"}, "values": {"sites": {"Au": {"isomer_shift_mm_per_s": null, "quadrupole_splitting_mm_per_s": -2.28, "Vzz_1e21_V_per_m2": -21.5, "asymmetry": 0, "Vzz_axis": "along c"}}}, "ground_state": {"method": "r²SCAN", "program": "dft", "energy_above_hull_meV_per_atom": 38, "magnetic_order": "none"}, "notes_on_the_results": {"notes": ["The parameters are for atoms at rest. Velocities are for the γ ray of 77.3 keV. The splitting has the sign of eQVzz, for the ground level's tabulated quadrupole moment Q of +547 mb (Stone, IAEA, INDC(NDS)-0833, 2021).", "At Au the isomer shift comes out as +5.25 mm/s.", "By Löwdin's projections in the DFT code, Au's d orbitals hold 9.59 electrons, and dxy + dx²−y² − (dxz + dyz)/2 − dz² is 0.00, with z along the axis of Vzz. These counts move charge from anions to cations, so they compare only between sites with like neighbours, and to about 0.03 electron. A positive imbalance makes Vzz more positive, but uneven p orbitals, which aren't counted, often outweigh it.", "The isomer shift is against a source in Pt, from the density at the nucleus by a straight line that is fitted to the measured shifts of 12 sites. It misses those by nearly a fifth of their range, so the shift isn't given as a value."]}, "run_times": {"this_property": ["r²SCAN single point with electric field gradients (6 atoms, 3,920 k-points): 34 s on 4 vCPUs (Intel Xeon).", "r²SCAN single point with electric field gradients on a coarser k-mesh as a check (6 atoms, 1,800 k-points): 23 s on 4 vCPUs (Intel Xeon).", "r²SCAN single point (6 atoms, 864 k-points): 13 s on 4 vCPUs (AMD EPYC).", "Together these used 4.7 vCPU-minutes."]}}